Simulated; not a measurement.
{"formula": "GaSb", "space_group": "P6_3mc", "property": "point defect", "of": {"defect": "Sb vacancy"}, "method": {"name": "HSE06 supercell at one k-point, with the atoms held where r²SCAN+rVV10 left them after a search in PBEsol, and corrected for its size", "program": "VASP 6.6.1, with our DFT code for the band gap and the permittivities, and pydefect 0.10.1 for the correction", "known_error": "Seven anion vacancies' levels were 0.5 eV from measured ones on average."}, "notes": ["The remaining notes are on the crystal's structure and ground state.", "The ground state's two gaps alone don't show whether spin–orbit coupling has inverted the bands.", "With spin–orbit coupling a gap in r²SCAN+rVV10 is usually too narrow, unless the bands are inverted, so it needn't be nearer the real one than the gap without."], "caution": "Some of these results are doubtful; see the notes after them.", "values": {"host_band_gap_eV": 0.74, "stable_charges": null, "transition_levels": [{"charges": "+1/-2", "above_valence_band_eV": null, "below_conduction_band_eV": null}, {"charges": "-2/-3", "above_valence_band_eV": null, "below_conduction_band_eV": null}]}, "structure": {"cell": {"a": 4.301, "c": 7.094}, "sites": [["Ga", "2b", "1/3", "2/3", 0], ["Sb", "2b", "1/3", "2/3", 0.3737]], "relaxed_in": "r²SCAN+rVV10", "starting_structure": "a calculated one from the Materials Project"}, "ground_state": {"method": "r²SCAN+rVV10", "program": "our DFT code", "energy_above_hull_meV_per_atom": 12, "magnetic_order": "none"}, "notes_on_the_results": {"notes": ["Charges from +3 to −3 were calculated, in a supercell of 48 atoms whose images lie 11.2 Å apart. There, at one mean-value k-point, away from Γ, VASP relaxed 22 defect structures with PBEsol, and then, with r²SCAN+rVV10, the best at each charge that the defect held. A relaxation stops, often at its first step in the second functional, once it is predicted to gain under 4 meV more in the first or 8 meV in the second, and that gain is counted. One that runs out of steps may have up to 50 meV left. The size correction (after Kumagai and Oba) uses a static permittivity of 14.8 to 15.3 by axis. Across a direct gap of only 0.45 eV that permittivity may be too large, and so the correction too small.", "VASP then ran HSE06 on five of the defect's structures and on the perfect cell, with the atoms held. Those are the states that were stable in r²SCAN or might become so, and the hybrid hasn't tested any other charge. The valence-band top is the perfect cell's highest level, moved by r²SCAN's step from its k-point to the true top, and the gap of 0.7 eV is HSE06's by our DFT code. These values leave out spin–orbit coupling, which narrows the ground state's gap by 0.23 eV.", "A carrier is widely spread in the hybrid. In so small a cell its exchange with itself and the size correction then make its level too deep, so that isn't settled. In our tests such acceptors came out 0.15 to 0.35 eV deeper than measured.", "As the Fermi level rises through the gap, the defect's charge seems to go from +1 to −2, then −3. (+1/−2) isn't settled: at a charge of −1, a further hole may well be held like the one before it, but this method can't show by how much. Whatever that state's energy, the charges 0 and −2 cross 0.10 eV above the valence-band top and 0.64 eV below the conduction-band bottom. The charge of +1 may not be stable at all, since the state at a charge of −1 may lie lower. (−2/−3) isn't settled, and came out 0.29 eV above the valence-band top and 0.45 eV below the conduction-band bottom.", "Counting from the valence-band top, the study from r²SCAN+rVV10's energies, in the same gap, has (0/−1) shallow, about 0.022 eV from the valence-band top by a hydrogen-like model; (−1/−2) shallow, about 0.088 eV from the valence-band top by a hydrogen-like model; (−2/−3) shallow, about 0.2 eV from the valence-band top by a hydrogen-like model.", "At a charge of +1, its 4 nearest Ga (at first 2.64 Å away) move by up to 0.5 Å outwards and 0.7 Å inwards. At a charge of −2, with one unpaired electron, one Ga atom nearby moves 2.7 Å, into the empty site, and then has 3 Ga at 2.47 Å. At a charge of −3, one Ga atom nearby moves 2.8 Å, into the empty site, and then has 3 Ga at 2.45 Å.", "At a charge of −2 a carrier has a wide orbital, which in so small a cell gains up to 0.10 eV too much by exchange with itself, so it may be bound that much less.", "These further numbers aren't settled. By HSE06's own states, at +1, 0, −1, −2 and −3, (−1/−2) lies 0.08 eV inside the valence band, and (+1/−2) lies 0.21 eV above the valence-band top. The energy of so spread a hole depends on the cell. At its one k-point, the perfect crystal's highest filled level lies 0.42 eV below the valence-band top, and the hole gains up to 0.10 eV by exchange with itself.", "At a charge of −2 and −3 it has in effect become Ga on Sb's site beside a vacancy of Ga. No barrier to that change was calculated, so a plain vacancy may persist, with other levels. Only the nearest neighbours are listed, so longer bonds may be left out.", "The remaining notes are on the crystal's structure and ground state.", "The crystal lies 12 meV per atom above another structure of this formula, one from the Materials Project in space group F-43m.", "In r²SCAN+rVV10, a gap as narrow as this crystal's is often half the real one, or less."]}, "run_times": {"this_property": ["Our DFT code, r²SCAN single point, 2 runs (4 atoms): 6 s (108 k-points) and 9 s (486 k-points) on 4 vCPUs.", "Our DFT code, r²SCAN single point with band energies, 2 runs (4 atoms, 245 k-points): 7 s (bands at 15 k-points) and 12 s (bands at 112 k-points) on 4 vCPUs (Intel Xeon).", "Our DFT code, HSE06 single point with band energies (4 atoms, 196 k-points, bands at 2 k-points): 27 s on 16 vCPUs (AMD EPYC).", "Our DFT code, r²SCAN single point with band energies (4 atoms, 196 k-points, bands at 4 k-points): 6 s on 4 vCPUs (AMD EPYC).", "Our DFT code, r²SCAN DFPT Γ-point phonons, permittivity and Born charges with their ground state (4 atoms, 486 k-points, 1,568-point k-mesh for the density and further k-points of its own for the field's response): 68 s on 16 vCPUs (AMD EPYC).", "pydefect, finite-size charge corrections, 28 runs: 2 to 4 s each on 4 vCPUs, summing to 75 s.", "Its runs, timed or not, include those on the perfect crystal, and the semilocal search for the defect's structures."]}}